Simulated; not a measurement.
{"film": "amorphous In–Zn oxide (In:Zn = 1:5)", "defect": "one added H", "method": "Plane-wave PAW DFT in VASP 6.6.1, with the potentials In_d, Ga_d_GW, Zn, O and H, at 450 eV, in a periodic amorphous cell of about 72 metal atoms, made self-consistent at the one k-point (¼, ¼, ¼). Each run begins with a rough one in PBEsol, which in a charged cell gives a BRMIX warning, as it starts from neutral atoms. Every run is a single point at a structure that r²SCAN relaxed in our DFT code, in a cell that a learned potential had quenched. A defect's structure is a minimum from a search about one site. It needn't be the lowest there, nor its charge the stable one. The cell has one defect for about 100 O, and a uniform background cancels any charge. Its O are matched to the perfect film's by the least movement, which also names any vacant site, and a distance from the defect is from the nearest of that site and its H. r²SCAN and LAK are meta-GGAs, and HSE06 is a screened hybrid. A quadrupole coupling, as NMR sees it, is C_Q = eQV_zz/h, where V_zz is the largest principal value in size of the electric field gradient at the nucleus, with the atoms at rest and no spin. η is that tensor's asymmetry, from 0 to 1, and near 1 the sign of C_Q means little. Q is 2.85783 for ²H, −25.58 for ¹⁷O, 772 for ¹¹⁵In, 107 for ⁷¹Ga and 122 for ⁶⁷Zn, in mb (Pyykkö, Mol. Phys. 116, 1328, 2018), the last good to 8%. The cores are frozen, so their polarisation is left out. The atoms described are any H, any hydroxyl's O, the nearest metal to any H on metal and, where electrons are trapped, the nearby metal or pair of metals whose spheres gain most s electrons in r²SCAN. Beside an H, those must also match the metals that hold the electrons in our DFT code. If that leaves no O or no metal, the most changed one is added, which is that within 4 Å whose 1s level the defect moves most, up or down. In, Ga and Zn count as bonded to O within 2.65, 2.35 and 2.5 Å, and to H within 2.45, 2.2 and 2.25, and H to O within 1.3.", "film's_making": "The film is modelled by 6 cubic, periodic and stoichiometric cells of 150 atoms, with no surface and no hydrogen of their own. A learned potential cooled each from a melt, at 30 K/ps from 1,900 to 700 K, at no pressure. Most compositions were cooled more slowly, but those like this one then tend to crystallise. 2 more of this film's cells were dropped for beginning to crystallise. r²SCAN relaxed the cells to zero pressure, though a cube keeps a shear stress of about 1 GPa, and aged them: it put a vacancy (neutral, and +2) or a proton at each O, or a hydride beside each metal atom, relaxed, undid that and relaxed again, and kept any form that was over 0.04 eV lower with no O–O or metal–metal bond. A wider search can still find lower ones. A sputtered or ALD film isn't made so, and its structure may differ.", "known_errors": "Against PySCF's r²SCAN with all electrons in 11 small molecules, the gradients at In, Ga and Zn were on average 10 to 12% too small with the usual potentials, and 2 to 4% with semicore ones, which free the next s and p shells. With either they were about 4% too small at O, and 3% too large at H. In four cells of amorphous InGaZnO₄, semicore potentials raised In's by 10%, Ga's by 9% and Zn's by 4%. No value here is corrected for that. In five defects' cells with the usual potentials, a cutoff of 600 eV or four k-points moved an element's in r²SCAN by under 1% on average. No larger cell was tried, and no second code has repeated a film.", "lab_check": "Against seven measured couplings of Zn, Ga and O in crystalline oxides and hydroxides, r²SCAN's median miss was 20%, which misses our bar of 15%, LAK's 20% and HSE06's 18%. r²SCAN's were 20 to 26% too small at three Ga, 43% at the one Zn, and up to 17% too large at three O. With semicore potentials, which we tried afterwards, its median miss was 18%. We found none at In or H, or in a film.", "series": "Quadrupole couplings: added H atoms in amorphous In–Zn oxide (In:Zn = 1:5)", "cell": {"name": "cell 6, site 120", "atoms_with_no_defect": "In12 Zn60 O78", "side_Å": 12.22, "film's_density_g/cm³": 5.92}, "charge": "−1", "hydrogen_is": "a hydroxyl", "atoms_within_4_Å_of_the_defect_or_described_below,_by_their_numbers_in_this_cell,_xyz_in_Å": "H 150: 0.00 0.00 0.00; O 101: 0.12 0.06 0.99; O 107: -0.51 -0.42 -1.52; Zn 33: 0.10 -1.93 1.37; Zn 65: -1.04 1.60 1.47; Zn 22: 1.20 -1.61 -1.81; Zn 18: -2.13 0.88 -1.41; O 146: 1.60 -2.35 0.14; O 87: -1.69 2.37 -0.28; Zn 53: 0.16 2.79 -1.17; In 10: -1.78 -2.14 -1.22; In 4: 2.40 0.36 2.14; O 120: 0.75 3.08 0.84; O 98: -1.60 -2.84 0.81; Zn 26: -0.28 0.14 -3.39; O 106: -2.67 0.57 2.08; O 143: -3.27 -0.73 -0.99; O 135: 2.87 -0.59 -2.11; O 89: 0.28 2.00 -3.00; O 99: -0.03 -3.25 -1.76; Zn 24: 3.27 1.13 -1.37; O 84: 3.51 1.32 0.62; Zn 32: -3.84 -0.01 0.67; Zn 60: 0.97 -0.66 4.00", "about_this_form": ["In r²SCAN this form's highest filled level lies over the conduction edge or within 0.3 eV of it, so in a larger cell the band may take its electrons.", "Its H is bonded as at charge +1, and metals nearby trap the two further electrons. Except in Ga-rich films with no In, such forms nearly always lie over their site's form at +1 in HSE06, even with the Fermi level at the conduction edge.", "The film doesn't go back once this defect is undone, so its changes include a lasting rearrangement."], "nuclei": [{"nucleus": "²H of atom 150", "is": "a hydroxyl's H", "neighbours_(and_how_many_O_each_metal_has)": "nearest O at 0.994 and 1.66 Å; its O has Zn at 1.99 Å (5 O), Zn at 2.03 Å (4 O), In at 2.57 Å (4 O)", "C_Q_MHz": {"r²SCAN": 0.207, "LAK": 0.204, "HSE06": 0.208}, "η": {"r²SCAN": 0.07, "LAK": 0.08, "HSE06": 0.08}}, {"nucleus": "¹⁷O of atom 101", "is": "a hydroxyl's O", "neighbours_(and_how_many_O_each_metal_has)": "Zn at 1.99 Å (5 O), Zn at 2.03 Å (4 O), In at 2.57 Å (4 O); H at 0.994 Å", "from_the_defect_Å": 0.99, "in_the_perfect_film": "Zn at 1.99 Å (4 O), Zn at 1.99 Å (4 O), Zn at 2.06 Å (4 O), In at 2.12 Å (5 O)", "moved_from_there_Å": 1.16, "in_the_perfect_film_in_r²SCAN": {"C_Q_MHz": -3.05, "η": 0.77}, "C_Q_MHz": {"r²SCAN": -3.88, "LAK": -4.21, "HSE06": 4.03}, "η": {"r²SCAN": 0.95, "LAK": 0.82, "HSE06": 0.98}}, {"nucleus": "¹¹⁵In of atom 4", "is": "a metal with a share of the trapped electrons", "neighbours": "O at 2.11, 2.21, 2.21 and 2.57 Å; nearest metal Zn at 2.55 Å", "from_the_defect_Å": 3.24, "in_the_perfect_film": "O at 2.07, 2.12, 2.14, 2.18 and 2.26 Å; nearest metal Zn at 2.90 Å", "moved_from_there_Å": 0.37, "s_electrons_gained_in_r²SCAN": 0.19, "in_the_perfect_film_in_r²SCAN": {"C_Q_MHz": -156, "η": 0.82}, "C_Q_MHz": {"r²SCAN": -311, "LAK": -329, "HSE06": -336}, "η": {"r²SCAN": 0.55, "LAK": 0.51, "HSE06": 0.52}}, {"nucleus": "⁶⁷Zn of atom 60", "is": "a metal with a share of the trapped electrons", "neighbours": "O at 1.95, 2.02 and 2.02 Å; nearest metal In at 2.55 Å", "from_the_defect_Å": 4.16, "in_the_perfect_film": "O at 1.92, 1.95, 1.99 and 2.00 Å; nearest metal Zn at 2.73 Å", "moved_from_there_Å": 0.3, "s_electrons_gained_in_r²SCAN": 0.06, "in_the_perfect_film_in_r²SCAN": {"C_Q_MHz": -14.9, "η": 0.51}, "C_Q_MHz": {"r²SCAN": 21.4, "LAK": 21.9, "HSE06": 21.9}, "η": {"r²SCAN": 0.16, "LAK": 0.21, "HSE06": 0.18}}], "other_atoms_within_4_Å": {"columns": "the atom (and its neighbours), its distance from the defect in Å, C_Q in MHz in the perfect film in r²SCAN, the same here in r²SCAN, LAK and HSE06, and η here in r²SCAN", "rows": ["O 107 (InZn3) 1.66 2.27 2.00 1.88 2.10 0.73", "Zn 33 (4 O) 2.37 20.7 -11.9 -12.2 -12.3 0.26", "Zn 65 (5 O, was 4 O) 2.41 -12.8 -7.3 -7.5 -7.6 0.31", "Zn 22 (5 O, was 4 O) 2.70 15.2 20.5 21.0 20.8 0.92", "Zn 18 (4 O) 2.70 25.5 25.4 26.0 25.8 0.67", "O 146 (Zn4, was InZn3) 2.85 -1.77 1.37 1.28 1.40 0.79", "O 87 (Zn4) 2.92 -2.07 -2.35 -2.29 -2.39 0.33", "Zn 53 (5 O, was 4 O) 3.03 -15.8 -12.3 -12.7 -12.8 0.90", "In 10 (5 O) 3.04 129 -174 -173 -183 0.87", "O 120 (Zn5, was Zn4) 3.28 2.33 -2.04 -1.96 -2.07 0.79", "O 98 (In2Zn2) 3.36 1.70 1.62 1.50 1.70 0.65", "Zn 26 (4 O) 3.40 -12.3 -12.2 -12.6 -12.9 0.28", "O 106 (InZn3) 3.44 2.52 2.61 2.44 2.75 0.83", "O 143 (InZn3) 3.49 -2.64 -2.61 -2.40 -2.79 0.43", "O 135 (InZn3) 3.61 2.28 2.68 2.52 2.80 0.40", "O 89 (Zn4) 3.62 1.39 -1.56 -1.47 -1.62 0.84", "O 99 (InZn3) 3.69 5.01 3.59 3.43 3.71 0.48", "Zn 24 (4 O) 3.72 -23.5 -24.9 -25.3 -26.1 0.71", "O 84 (In2Zn2) 3.80 -2.54 -2.43 -2.23 -2.59 0.31", "Zn 32 (4 O) 3.90 20.9 19.5 19.8 19.9 0.32"]}, "run_times": ["r²SCAN ground state, with core levels and field gradients, in VASP, 2 runs (150 to 151 atoms): 385 to 516 s each on 16 vCPUs (AMD EPYC).", "LAK ground state, with core levels and field gradients, in VASP (151 atoms): 315 s on 16 vCPUs (AMD EPYC).", "HSE06 ground state, with core levels and field gradients, in VASP (151 atoms): 1,970 s on 16 vCPUs (AMD EPYC)."]}